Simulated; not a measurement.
{"formula": "SrBiO3", "space_group": "P2_1/c", "property": "electronic permittivity and Born charges", "method": {"name": "HSE06 perturbation theory, with the ions held, on the structure from r²SCAN", "program": "dft", "known_error": "In our tests of HSE06 on 19 crystals without moments, the electronic permittivity was typically 2% from the measured one, and at worst 35% too low."}, "notes": ["The indices and the reflectance, at normal incidence, hold well below the gap and above the vibrations, and the polarisability is by Clausius and Mossotti's relation. A single permittivity is a mean over directions, and the single index and the reflectance follow from the mean electronic permittivity. The principal indices are listed lowest first, and the birefringence is their spread.", "Tensors have x along a and y in the plane of a and b, and a Born tensor is that of the atom at its site's listed position, with a row for each direction of the field. An element's sites are numbered in the structure's order.", "The structure's stability wasn't tested in HSE06.", "The values leave out spin–orbit coupling.", "The remaining notes are on the crystal's structure and ground state.", "With spin–orbit coupling a gap in r²SCAN is usually too narrow, so it needn't be nearer the real one than the gap without."], "caution": "Some of these results are doubtful; see the notes after them.", "values": {"electronic_permittivity": 6.08, "refractive_index": 2.47, "principal_refractive_indices": [2.433, 2.469, 2.497], "birefringence": 0.064, "reflectance_below_the_gap": 0.179, "electronic_polarisability_Å3_per_formula_unit": 11.6, "electronic_permittivity_tensor": [[6.1, 0, 0.01], [0, 6.23, 0], [0.01, 0, 5.92]], "born_charges_e": [{"site": "Sr", "mean": 2.49, "tensor": [[2.54, 0.12, -0.05], [0.23, 2.52, 0.07], [0.05, 0.02, 2.42]]}, {"site": "Bi1", "mean": 5.74, "tensor": [[5.68, 0.65, -1.14], [-0.69, 5.86, 0.04], [0.93, 0.49, 5.67]]}, {"site": "Bi2", "mean": 5.05, "tensor": [[4.95, 0.36, 0.62], [-0.27, 5.17, -0.28], [-0.5, -0.32, 5.02]]}, {"site": "O1", "mean": -2.65, "tensor": [[-2.8, 1.23, 0.27], [1.2, -3.34, -0.17], [0.03, -0.29, -1.8]]}, {"site": "O2", "mean": -2.62, "tensor": [[-3.13, -1.23, 0.23], [-1.3, -2.99, -0.01], [-0.02, 0.1, -1.74]]}, {"site": "O3", "mean": -2.62, "tensor": [[-1.93, 0.04, -0.19], [0.23, -1.7, 0], [-0.27, -0.13, -4.22]]}]}, "structure": {"cell": {"a": 5.948, "b": 6.128, "c": 10.362, "beta": 124.94}, "sites": [["Sr", "4e", 0.2365, 0.0502, 0.7507], ["Bi", "2a", 0, 0, 0], ["Bi", "2d", 0.5, 0, 0.5], ["O", "4e", 0.1298, 0.2154, 0.4413], ["O", "4e", 0.2344, 0.6932, 0.4476], ["O", "4e", 0.3419, 0.0417, 0.2376]], "relaxed_in": "r²SCAN", "starting_structure": "a measured one from the Crystallography Open Database"}, "ground_state": {"method": "r²SCAN", "program": "dft", "energy_above_hull_meV_per_atom": 0, "magnetic_order": "none"}, "notes_on_the_results": {"notes": ["The field's k-mesh was a little too coarse. So the response is corrected by two thirds of the change that r²SCAN shows from that mesh to a converged one, since HSE06's electronic permittivity changed by about that share in our tests. Uncorrected, its mean is 5.92.", "Where the gap without exact exchange is narrow or closed, as it is here, HSE06's electronic permittivity can be far off. In our test on PbS, as HSE06 relaxed it, it was 24% too low.", "The remaining notes are on the crystal's structure and ground state.", "Learned potentials relaxed some other structures of this formula and put them higher, and DFT didn't calculate them, so one may still be lower.", "At its size, the gap in r²SCAN is typically 20 to 40% too narrow, by our tests, and can be under half the real one."]}, "run_times": {"this_property": ["HSE06 single point (20 atoms, 36 k-points): 2.7 min on 16 vCPUs (Intel Xeon).", "HSE06 DFPT permittivity and Born charges with their ground state (20 atoms, 36 k-points): 37 min on 16 vCPUs (AMD EPYC).", "r²SCAN DFPT permittivity and Born charges with their ground state, 2 runs (20 atoms): 4.7 min (36 k-points) and 9.2 min (72 k-points, 800-point k-mesh for the field's response in a reduced basis) on 16 vCPUs (Intel Xeon).", "Together these used 14 vCPU-hours."]}}